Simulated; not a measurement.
{"formula": "Hf3Ti2Sn", "space_group": "Cmmm", "property": "magnetic ground state among collinear orders", "method": {"name": "r²SCAN", "program": "dft", "known_error": "On metals with no moment on V to Ni or in an f shell in our tests, it told rightly whether a magnet has a net moment or is an antiferromagnet in 4 of 7, gave moments to 7 of 18 that have no magnetic order, and made weak magnets' moments several times too large. Its competing phases and elements may have used any of our builds. Put on one zero, their energies agreed within 0.13 meV per atom in nine of ten, but about one magnetic run in fifty ended in another state."}, "notes": ["The moments are spins alone, and a site's is that within a sphere whose radius is about 0.4 of its atom's shortest bond.", "The values with spin–orbit coupling rest on a further run, with no atom moved and the spins started along c. All the others leave it out.", "r²SCAN can give a metal moments that are too large, or that the real one lacks, and can choose the wrong order."], "caution": "Some of these results are doubtful; see the notes after them.", "structure": {"cell": {"a": 4.31, "b": 13.885, "c": 4.11}, "sites": [["Hf", "2a", 0, 0, 0], ["Hf", "4i", 0, 0.3314, 0], ["Ti", "4j", 0, 0.1739, 0.5], ["Sn", "2c", 0.5, 0, 0.5]], "relaxed_in": "r²SCAN", "starting_structure": "a calculated one from the Alexandria database"}, "values": {"magnetic_order": "antiferromagnetic", "kind_of_order_is_decided_in_this_method": true, "net_moment_μB_per_formula_unit": 0.0, "site_moments_μB": {"Ti": [0.87, -0.87]}, "with_spin_orbit": {"sizes_of_spin_moments_μB": {"Ti": 0.85}}, "without_it_on_the_same_k_points": {"sizes_of_spin_moments_μB": {"Ti": 0.86}}, "list_of_orders": [{"order": "the ground state's order (spins opposed in all of the Ti–Ti pairs at 2.96 Å and all at 4.14 Å)", "energy_meV_per_magnetic_atom": -22}, {"order": "spins opposed in all of the Ti–Ti pairs at 2.96 Å and none at 4.14 Å (0.6 μB on Ti)", "energy_meV_per_magnetic_atom": -3.8}, {"order": "no moments", "energy_meV_per_magnetic_atom": 0}]}, "ground_state": {"method": "r²SCAN", "program": "dft", "energy_above_hull_meV_per_atom": 50}, "notes_on_the_results": {"notes": ["By their coarse meshes of k-points, the list's energies can be several meV off.", "Spins are opposed in all of the Ti–Ti pairs at 3.02 Å and in all at 4.11 Å.", "This is the lowest state found from 11 collinear starts. The list's distances and energies, per Ti, are from rougher runs with fewer k-points, on the structure relaxed from parallel spins. With the two compared states relaxed and with the full k-points, this state lies 27 meV per Ti below the state without moments."]}}